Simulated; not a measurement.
{"formula": "K3MgNi2F9", "space_group": "P-3m1", "property": "magnetic ordering temperature, exchange couplings and magnons", "method": {"name": "r²SCAN+U (U = 2.4 eV on Ni) fit to collinear orders' energies, with a classical Monte Carlo", "program": "The DFT code and UppASD 6.0.2", "known_error": "On oxides and fluorides with a U it was mostly too low, and came within a quarter of the measured ordering temperature for 7 of 9 in our first test but only 1 of 11 in a second, where it gave 0.1 to 2 times the measured one, and it was far too high for a ferromagnetic iodide."}, "notes": ["The couplings are from the energies of collinear orders, with the relaxed crystal held. 13 runs were made, in cells of up to 30 atoms. The k-meshes have 24 to 64 points.", "The magnons are from linear spin-wave theory without anisotropy.", "The Curie–Weiss temperature is much rougher than an ordering temperature, and can have the wrong sign where couplings compete.", "A coupling's neighbours are the number of such pairs that an atom of its first site has, on average.", "With the same couplings, quantum spins S would have mean-field and Curie–Weiss temperatures (S + 1)/S times as large as these classical ones.", "With a U the couplings and magnons may still be too strong. Classical spins order too low, which can hide that in the temperature.", "The remaining notes are on the crystal's structure and ground state.", "In our tests on five chlorides and bromides, the gap in r²SCAN with a U was up to 1.5 eV too narrow. We have tested no fluoride, whose gap may be several eV too narrow.", "r²SCAN+U can choose the wrong magnetic order, or give one to a crystal that really has none."], "values": {"neel_temperature_K": 60, "mean_field_temperature_K": 135, "curie_weiss_temperature_K": -142, "model_keeps_the_order": true, "magnon_bandwidth_meV": 35, "fastest_magnon_speed_km_per_s": 12, "slowest_magnon_speed_km_per_s": 3.4, "mean_spins_with_what_they_induce_μB": {"Ni": 2.0}, "chief_couplings": [{"pair": "Ni–Ni", "distance_Å": 4.03, "neighbours": 3, "spins": "opposed", "J_meV": -11.8}, {"pair": "Ni–Ni", "distance_Å": 5.62, "neighbours": 3, "spins": "opposed", "J_meV": -0.09}, {"pair": "Ni–Ni", "distance_Å": 5.66, "neighbours": 6, "spins": "parallel", "J_meV": -0.14}, {"pair": "Ni–Ni", "distance_Å": 7.98, "neighbours": 3, "spins": "opposed", "J_meV": 0.0}]}, "structure": {"cell": {"a": 5.659, "c": 6.934}, "sites": [["K", "1a", 0, 0, 0], ["K", "2d", "1/3", "2/3", 0.3298], ["Mg", "1b", 0, 0, 0.5], ["Ni", "2d", "1/3", "2/3", 0.8302], ["F", "3e", 0.5, 0, 0], ["F", "6i", 0.1655, 0.8345, 0.6647]], "relaxed_in": "r²SCAN+U (U = 2.4 eV on Ni)", "starting_structure": "a calculated one from the Alexandria database"}, "ground_state": {"method": "r²SCAN+U", "program": "dft", "energy_above_hull_meV_per_atom": 2, "magnetic_order": "antiferromagnetic"}, "notes_on_the_results": {"notes": ["They are fitted to E = −Σ J e·e over pairs of unit vectors, so a positive J favours parallel spins. There are 6 couplings, out to 8.0 Å, which take in those of longer bonds. Of the couplings, 2 are too small to tell from none, and taken as none. The fit misses the energies by 0.00 meV per spin, where those energies span 36 meV per spin.", "All of one atom's couplings add up to: Ni +35.0 meV. In such a sum each counts as positive where it favours this order. In the model, parallel spins lie 36 meV per spin above this order, with the structure held.", "In the model this order is stable against every small turn, so no spiral, canting or other order lies lower."]}, "run_times": {"this_property": ["r²SCAN+U single point, 6 runs (spin-polarised): from 19 s (15 atoms, 4×4×4 k-mesh) to 52 s (30 atoms, 36 k-points) on 4 vCPUs (Intel Xeon), summing to 3.3 min.", "r²SCAN+U single point, 7 runs (30 atoms, spin-polarised): from 8 s (36 k-points) to 20 s (24 k-points) on 16 vCPUs (Intel Xeon), summing to 90 s.", "UppASD, classical Heisenberg Monte Carlo temperature scan with the model's ground state and spin waves (2 spins and 15 couplings per cell, supercells of some thousands of spins): 20 s on 16 vCPUs (AMD EPYC).", "Together these used 42 vCPU-minutes."]}}